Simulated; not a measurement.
{"formula": "NiPdF2", "space_group": "R-3m", "property": "Bader charges", "method": {"name": "r²SCAN+U+rVV10 (U = 2.4 eV on Ni), with Bader's analysis of the density", "program": "our DFT code", "known_error": "In our tests on over 100 crystals, our DFT code's and VASP's mean charges of an element differed by 0.01 e in the median, and by about 0.3 e at most, in perchlorates, where our DFT code's match a calculation with all the electrons."}, "notes": ["A Bader charge is not an oxidation state: in a salt it's usually smaller, and in an alloy it also counts how the atoms share the space.", "Our own script averages the atoms' charges, and gives any maximum of the density on a bond between two like atoms of a non-metal or metalloid to those atoms.", "Electrons between the atoms, as in an electride, count as an atom's unless the density has a maximum there.", "The remaining notes are on the crystal's structure and ground state.", "r²SCAN+U+rVV10 can choose the wrong magnetic order, or give one to a crystal that really has none."], "caution": "The crystal's structure or ground state is in some doubt; see the notes after the results.", "values": {"mean_charges_e": {"Ni": 1.44, "Pd": 0.05, "F": -0.74}, "mean_basin_volumes_Å3": {"Ni": 8.2, "Pd": 23.9, "F": 11.9}}, "structure": {"cell": {"a": 2.869, "c": 23.519}, "sites": [["Ni", "3a", 0, 0, 0], ["Pd", "3b", 0, 0, 0.5], ["F", "6c", 0, 0, 0.3793]], "relaxed_in": "r²SCAN+U+rVV10 (U = 2.4 eV on Ni)", "starting_structure": "a calculated one from the Alexandria database"}, "ground_state": {"method": "r²SCAN+U+rVV10", "program": "our DFT code", "energy_above_hull_meV_per_atom": 533, "magnetic_order": "antiferromagnetic", "kind_of_order_is_decided_in_this_method": false}, "notes_on_the_results": {"notes": ["The remaining notes are on the crystal's structure and ground state.", "The crystal's strongest bonds, judged by their lengths, formed layers before its relaxation, and now form a three-dimensional network.", "The magnetic order is undecided, since the lowest states are too close to rank with confidence.", "The crystal comes out as a metal with its U, which suits insulators: a U favours moments, and an order of charges or orbitals that would open a gap can be missed."]}, "run_times": {"this_property": ["Our DFT code, r²SCAN+U+rVV10 single point with Bader charges (8 atoms, 2,700 k-points, spin-polarised): 5.9 min on 16 vCPUs (AMD EPYC)."]}}